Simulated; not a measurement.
{"formula": "NaInO2", "space_group": "R-3m", "property": "relaxed structure and ground state", "method": {"name": "rVV10", "program": "VASP 6.6.1", "in_general": "The crystal is relaxed with density functional theory in VASP, a plane-wave PAW code, using rVV10, a nonlocal van der Waals functional, with spin. DFT starts from a learned potential's guess (PET-MAD or PET-OMat) where that lies near the starting structure, and from the starting structure too where the guess goes far. A few collinear magnetic orders are tried wherever a moment survives, and the relaxation keeps the starting symmetry unless such an order lowers it. All this is at 0 K, for perfectly ordered crystals, without zero-point energy, spin–orbit coupling or a Hubbard U. VASP gives the energies, forces and stresses, and our own optimiser moves the atoms and the cell, with the stress corrected for the finite cutoff."}, "structure": {"cell": {"a": 3.294, "c": 16.438}, "sites": [["Na", "3a", 0, 0, 0], ["In", "3b", 0, 0, 0.5], ["O", "6c", 0, 0, 0.2392]], "relaxed_in": "rVV10", "starting_structure": "a calculated one from the Materials Project", "before_relaxation": {"space_group": "R-3m", "cell": {"a": 3.246, "c": 16.278}, "sites": [["Na", "3a", 0, 0, 0], ["In", "3b", 0, 0, 0.5], ["O", "6c", 0, 0, 0.2384]]}}, "values": {"volume_Å3_per_atom": 12.87, "density_g_per_cm3": 5.48, "formation_energy_eV_per_atom": -1.794, "band_gap_eV": 1.77, "least_direct_gap_eV": 1.85, "magnetic_order": "none"}, "notes_on_the_results": {"notes": ["Relaxed NaInO₂: space group R-3m, 4 atoms in the primitive cell, 12.87 Å³ per atom, 5.48 g/cm³", "Neighbours: Na has 6 O at 2.45 Å [NaO₆ octahedron, angles 84 to 96°]. In has 6 O at 2.24 Å [InO₆ octahedron, angles 86 to 94°]. O has 3 In at 2.24 Å and 3 Na at 2.45 Å. The shortest Na–Na distance is 3.29 Å, In–In 3.29 Å and Na–In 3.34 Å.", "Formation energy: −1.794 eV per atom, from bcc Na (space group Im-3m), fcc In (space group Fm-3m, not its usual form) and O₂ molecules.", "Magnetism: no moments survive from a start with parallel spins.", "Band gap (rVV10): 1.77 eV, indirect, from the zone-boundary point k = (0, 0, 1.5) to Γ. The least direct gap is 1.85 eV, at Γ. Here k is in the reciprocal axes of the conventional cell."]}, "run_times": {"this_calculation": ["VASP, rVV10 single point, 2 runs (4 atoms): 25 s (108 k-points, spin-polarised, light settings) and 28 s (400 k-points) on 16 vCPUs (AMD EPYC).", "The learned potential PET-OMat, finite-difference Hessian to precondition DFT's relaxation (4 atoms): 15 s on 4 vCPUs (Intel Xeon).", "VASP, rVV10 relaxation (4 atoms, 108 k-points, 3 steps): 29 s on 16 vCPUs (AMD EPYC).", "VASP, rVV10 single point with band energies (4 atoms, 196 k-points, bands at 168 k-points): 41 s on 16 vCPUs (AMD EPYC).", "Together these used 34 vCPU-minutes."]}}